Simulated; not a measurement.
{"formula": "Ti3VN", "space_group": "Pm-3m", "property": "relaxed structure and formation energy", "method": {"name": "r²SCAN", "program": "dft", "known_error": "On magnetic metals in our tests, it missed measured formation enthalpies by 0.08 eV per atom and volumes by 2% on average. Its competing phases and elements may have used any of our builds. Put on one zero, their energies agreed within 0.13 meV per atom in nine of ten, but about one magnetic run in fifty ended in another state."}, "notes": ["A learned potential took the relaxation's first steps, and DFT finished it. No distortion of lower symmetry was looked for, except any that an order of spins or orbitals brings, so the crystal may be unstable against one.", "The hull is built from a list of measured and predicted phases of these elements, in the same method. Most of those were relaxed by a learned potential and then loosely by DFT, which in a few left the potential's cell as it was.", "In our tests the cohesive energies of 22 transition metals missed by 0.4 eV per atom on average, and a compound carries its elements' errors in proportion.", "The states at the Fermi level are averaged over about 0.1 eV.", "The formation energy is relative to ω-Ti (lower in r²SCAN than its usual form), bcc V and N₂ molecules.", "Our list of phases has no other structure of this formula, so none was compared.", "r²SCAN can give a metal moments that are too large, or that the real one lacks, and can choose the wrong order."], "values": {"formation_energy_eV_per_atom": -0.798, "energy_above_hull_meV_per_atom": 82, "cohesive_energy_eV_per_atom": 5.5, "band_gap_eV": 0.0, "states_at_fermi_level_per_eV_per_atom": 0.68, "unenhanced_sommerfeld_coefficient_mJ_per_K2_per_mol_of_atoms": 1.6, "density_g_per_cm3": 4.98, "volume_Å3_per_atom": 13.92, "magnetic_order": "antiferromagnetic", "kind_of_order_is_decided_in_this_method": true, "net_moment_μB_per_formula_unit": 0.0, "dimensions_of_bonding": 3, "is_polar": false, "nearest_neighbours_Å": {"Ti–N": 2.06, "Ti–V": 2.91}, "neighbours": {"Ti": "2 N at 2.06 Å (180° apart), 8 Ti at 2.91 Å and 4 V at 2.91 Å", "V": "12 Ti at 2.91 Å [cuboctahedron]", "N": "6 Ti at 2.06 Å [NTi₆ octahedron]"}, "lowest_mixture_of_other_formulas": [{"formula": "Ti2N", "space_group": "P4_2/mnm", "share_of_atoms": 0.6, "formation_energy_eV_per_atom": -1.458, "structure_is_from": "the Materials Project"}, {"formula": "TiV2", "space_group": "I4/mmm", "share_of_atoms": 0.3, "formation_energy_eV_per_atom": -0.016, "structure_is_from": "Alexandria"}, {"formula": "Ti", "share_of_atoms": 0.1}], "energy_above_that_mixture_meV_per_atom": 82}, "structure": {"cell": {"a": 4.113}, "sites": [["Ti", "3c", 0, 0.5, 0.5], ["V", "1a", 0, 0, 0], ["N", "1b", 0.5, 0.5, 0.5]], "relaxed_in": "r²SCAN", "before_relaxation": {"source": "a calculated one from the Alexandria database", "space_group": "Pm-3m", "cell": {"a": 4.115}, "sites": [["Ti", "3c", 0, 0.5, 0.5], ["V", "1a", 0, 0, 0], ["N", "1b", 0.5, 0.5, 0.5]]}}, "run_times": {"relaxation_and_ground_state": ["The learned potential PET-OMat, first guess at the structure, which DFT may not use (5 atoms): 9 s on 4 vCPUs (AMD EPYC).", "r²SCAN single point, 9 runs: from 4 s (5 atoms, 500 k-points, light settings) to 17 s (10 atoms, 250 k-points, spin-polarised, light settings) on 4 vCPUs, summing to 70 s.", "r²SCAN relaxation (5 atoms, 9×9×9 k-mesh, spin-polarised, 5 steps): 15 s on 4 vCPUs (Intel Xeon).", "r²SCAN single point with band energies (10 atoms, 9×9×9 k-mesh, bands at 72 k-points, spin-polarised): 9 s on 16 vCPUs (Intel Xeon).", "Together these used 8.7 vCPU-minutes."]}}